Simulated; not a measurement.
{"formula": "ZrPdZn", "space_group": "Cmcm", "property": "electric field gradients and quadrupole couplings", "method": {"name": "r²SCAN", "program": "our DFT code", "known_error": "In our tests on 74 crystals, 83 quadrupole couplings of various elements lay typically 10% from the measured ones, and within 25% four times in five, though small ones can be far off."}, "notes": ["The gradients are for atoms at rest. Vzz is the tensor's principal value of largest size. A coupling is the size of eQVzz/h, for the isotope's tabulated quadrupole moment Q (Stone, IAEA, INDC(NDS)-0833, 2021).", "The gradient at Pd is what is left of large parts that cancel. In our repeats of gradients over 0.3 × 10²¹ V/m² that passed our other checks, our DFT code's and VASP's sizes differed by over a quarter at 3 of 36 sites of Pd and 12 of 55 of Pt."], "caution": "Some of these results are doubtful; see the notes after them.", "structure": {"cell": {"a": 4.345, "b": 9.042, "c": 5.27}, "sites": [["Zr", "4c", 0, 0.2993, 0.25], ["Pd", "4c", 0, 0.6064, 0.25], ["Zn", "4a", 0, 0, 0]], "relaxed_in": "r²SCAN", "starting_structure": "a calculated one from the Open Quantum Materials Database"}, "values": {"sites": {"Zr": {"Vzz_1e21_V_per_m2": 1.6, "asymmetry": 0.62, "isotope": "91Zr", "quadrupole_coupling_size_MHz": 6.81, "highest_NQR_line_MHz": 1.92}, "Pd": {"Vzz_1e21_V_per_m2": -5.89, "asymmetry": 0.41, "isotope": "105Pd", "quadrupole_coupling_size_MHz": 94.0, "highest_NQR_line_MHz": 27.3}, "Zn": {"Vzz_1e21_V_per_m2": 5.16, "asymmetry": 0.47, "Vzz_axis": "at 54° to its shortest bond (to Zn)", "isotope": "67Zn", "quadrupole_coupling_size_MHz": 15.2, "highest_NQR_line_MHz": 4.4}}}, "ground_state": {"method": "r²SCAN", "program": "our DFT code", "energy_above_hull_meV_per_atom": 0, "magnetic_order": "none"}, "notes_on_the_results": {"notes": ["At Zr and Pd, a coarser mesh of k-points may change the gradient by up to a quarter, or by 0.04 × 10²¹ V/m² where it is small."]}, "run_times": {"this_property": ["Our DFT code, r²SCAN single point with electric field gradients (6 atoms, 3,840 k-points): 20 s on 16 vCPUs (AMD EPYC).", "Our DFT code, r²SCAN single point with electric field gradients (6 atoms, 1,764 k-points): 32 s on 4 vCPUs (AMD EPYC).", "Together these used 7.5 vCPU-minutes."]}}